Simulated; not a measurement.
{"formula": "ScTl", "space_group": "P4/mmm", "property": "orbital make-up of the electronic states", "method": {"name": "r²SCAN, with Löwdin's projections of the states", "program": "our DFT code", "known_error": "In our tests on 61 crystals, our DFT code and VASP agreed within 0.05 eV on a centre and 1 point on a share nine times in ten, but another choice of orbitals often changes a share by 10 to 60% of itself, and typically moves a centre by 0.1 eV, or by 0.3 for an early metal's d and 0.7 for a metal's p."}, "notes": ["Our DFT code projects the states on free atoms' orbitals, made orthogonal by Löwdin's method, and our own script averages over energy, so counts and shares are approximate.", "A shell's centre is the mean energy of the middle 80% of its filled states, over all its element's atoms, and its marks are the means around their 10% and 90% points. Its count includes its share of the bonds, so a formally empty shell has one too.", "Energies are from the Fermi level, and states are counted down to −17 eV. A shell may have gaps between its marks, so its centre is a mean and needn't be a level. Weight in a distant band can pull a mark far out, and the centre too.", "Densities of states are of both spins, and are converged to about 5%, except beside narrow peaks and in dips. Those at the Fermi level are averaged over about 0.1 eV, so beside a steep edge they take in its tail.", "The rest of the states lies in shells that aren't named, such as most elements' outer s, or in no orbital, as between the atoms. Most metals' empty p shells aren't projected on, so their neighbours' counts and shares take in part of that weight.", "The d shell of Sc is wide enough to take in part of the neighbours' states, so its weight in the filled states and at the Fermi level can be too high.", "These states are calculated without spin–orbit coupling, which would split Tl 6p.", "The remaining notes are on the crystal's structure and ground state.", "r²SCAN can give a metal moments that are too large, or that the real one lacks, and can choose the wrong order."], "caution": "The crystal's structure or ground state is in some doubt; see the notes after the results.", "values": {"filled_shells": {"Sc 3d": {"electrons_per_atom": 1.8, "centre_eV": -1.43, "lower_mark_eV": -5.6, "upper_mark_eV": -0.2}, "Tl 6s": {"electrons_per_atom": 1.3, "centre_eV": -7.03, "lower_mark_eV": -9.1, "upper_mark_eV": -3.6}, "Tl 6p": {"electrons_per_atom": 2.4, "centre_eV": -2.52, "lower_mark_eV": -7.2, "upper_mark_eV": -0.7}}, "states_at_the_fermi_level_per_eV_per_atom": 0.59, "mean_states_per_eV_per_atom_in_ranges_from_the_fermi_level": {"−1.5 to 0 eV": 0.64, "−0.3 to 0 eV": 0.51, "0 to 0.3 eV": 0.6, "0 to 1.5 eV": 0.75}, "shares_at_the_fermi_level_percent": {"Sc 3d": 75, "Tl 6p": 18, "Tl 6s": 3, "the rest": 5}, "states_at_the_fermi_level_per_eV_per_atom_of_its_element": {"Sc 3d": 0.88, "Tl 6s": 0.031, "Tl 6p": 0.21}}, "structure": {"cell": {"a": 3.266, "c": 4.298}, "sites": [["Sc", "1a", 0, 0, 0], ["Tl", "1d", 0.5, 0.5, 0.5]], "relaxed_in": "r²SCAN", "starting_structure": "a calculated one, made by putting other elements into a structure from the Materials Project or the Crystallography Open Database and relaxing it with the learned potential PET-OMat"}, "ground_state": {"method": "r²SCAN", "program": "our DFT code", "energy_above_hull_meV_per_atom": 0, "magnetic_order": "antiferromagnetic", "kind_of_order_is_decided_in_this_method": false}, "notes_on_the_results": {"notes": ["Within 1.5 eV of the Fermi level the density of states, per eV and atom and averaged over about 0.1 eV, is highest (1.09) at the upper end of that range. Within 1.5 eV of the Fermi level it is lowest (0.48) at −0.25 eV.", "The remaining notes are on the crystal's structure and ground state.", "Learned potentials relaxed some other structures of this formula and put them higher, and DFT didn't calculate them, so one may still be lower.", "The magnetic order is undecided, since the lowest states are too close to rank with confidence."]}, "run_times": {"this_property": ["Our DFT code, r²SCAN single point with density of states (4 atoms, 484 k-points, 3,200-point k-mesh for the density of states, spin-polarised): 17 s on 4 vCPUs (AMD EPYC)."]}}